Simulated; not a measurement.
{"material": "amorphous Ca₀.₈Ti₀.₂O₁.₂ on 4H-SiC", "family": "amorphous insulators on GaN and silicon carbide", "design": {"channel": "4H-SiC", "host": "Ca", "guest": "Ti", "share": 0.2, "nitrogen": 0}, "what": "one periodic stack of amorphous Ca₀.₈Ti₀.₂O₁.₂ and 4H-SiC(0001), with two interfaces", "formula": "Ca36Ti9C120H24O66Si120", "method": "Quenched from the melt with the learned potential PET-MAD, and partly relaxed in r²SCAN with the channel's inner planes held. The barriers use this stack's line-up, HSE06 edges for the channel, and dielectric-dependent PBE0 edges for the vibrating glass. The channel is two mirrored halves, whose backs are capped with hydrogen and face each other across a gap.", "check_against_measurements": {"summary": "Barriers for holes were compared with 18 photoemission values from three groups, mostly of simple oxides on GaN. A change of insulator within one group's values was 0.63 eV off, against 1.03 eV for predicting no change, but among the metal oxides alone it was hardly better than predicting no change. Barriers for electrons failed the same check (1.6 eV off, no better than no change), and oxynitrides, the interface's own dipole and the other properties are unchecked.", "properties": {"barrier for holes": {"bar": "missed, with an error in a change of 0.63 eV, where 0.5 was allowed and predicting no change gives 1.03", "least_change_taken_as_resolved": "0.65 eV"}}, "failed": {"barrier for electrons": "an error in a change of 1.63 eV, against a bar of 0.50 and 1.60 for predicting no change"}}, "known_limit": "Against 12 measured cases on GaN and SiC, ten of this method's conduction edges were within about 0.8 eV, as often high as low. MgO's was about 3 eV too low, and that of an oxide of Al and Ti 1.5 eV too high. So a change in the barrier for electrons between insulators was no better than predicting none.", "caveats": ["By our own rule, a cell is partly crystallised if its cations' strongest Bragg peak is over half a perfect crystal's. Glassy ones have 0.15 to 0.4 of it, and some lie between.", "The hybrid's gaps of these glasses can miss those of real films by about 2 eV either way. Silica's is 9.9 eV against a measured 8.9 (Afanas'ev and Stesmans, 2000), and MgO's barriers on GaN are 2.3 eV for holes and 0.1 for electrons, against a measured 1.2 and 2.8 (Supardan and colleagues, 2019)."], "quench_ps": 13.8, "partly_crystallised": false, "strongest_bragg_peak_of_the_cations": 0.241, "barriers_ev": {"electrons": -0.591, "holes": 2.848}, "r2scan_gap_at_one_k_point_ev": 1.809, "largest_force_left_ev_angstrom": 0.317, "structure_from_learned_potential": {"lattice_angstrom": [[9.228, 5.328, 0.0], [-9.228, 5.328, 0.0], [0.0, 0.0, 47.706]], "sites_fractional": [["Si", 0.0044, 0.5047, 0.5748], ["Si", 0.172, 0.8386, 0.5762], ["Si", 0.0057, 0.0054, 0.5749], ["Si", 0.1714, 0.3335, 0.5732], ["Si", 0.3375, 0.6696, 0.5744], ["Si", 0.3385, 0.1705, 0.5746], ["Si", 0.503, 0.5038, 0.5748], ["Si", 0.6746, 0.8352, 0.5748], ["Si", 0.5039, 0.002, 0.5758], ["Si", 0.674, 0.3386, 0.574], ["Si", 0.8338, 0.6663, 0.574], ["Si", 0.8398, 0.1686, 0.5754], ["C", 0.1699, 0.6704, 0.5619], ["C", 0.3376, 0.0025, 0.5617], ["C", 0.171, 0.1681, 0.5606], ["C", 0.3357, 0.5017, 0.561], ["C", 0.5056, 0.8358, 0.5618], ["C", 0.5056, 0.337, 0.5614], ["C", 0.6697, 0.6679, 0.5608], ["C", 0.8386, 0.0038, 0.5614], ["C", 0.6723, 0.1693, 0.5623], ["C", 0.8389, 0.5033, 0.5607], ["C", 0.0025, 0.8356, 0.5625], ["C", 0.0037, 0.3366, 0.562], ["Si", 0.167, 0.6675, 0.5221], ["Si", 0.334, 0.0001, 0.5222], ["Si", 0.1673, 0.1666, 0.5215], ["Si", 0.3338, 0.5003, 0.5217], ["Si", 0.5009, 0.8339, 0.5221], ["Si", 0.5009, 0.3339, 0.5219], ["Si", 0.667, 0.6668, 0.5216], ["Si", 0.834, 0.0008, 0.5219], ["Si", 0.6674, 0.1667, 0.5222], ["Si", 0.8343, 0.5007, 0.5214], ["Si", 0.0005, 0.8339, 0.5222], ["Si", 0.0002, 0.3339, 0.5219], ["C", 0.1667, 0.5, 0.5086], ["C", 0.3333, 0.8333, 0.5086], ["C", 0.1667, 1.0, 0.5086], ["C", 0.3333, 0.3333, 0.5086], ["C", 0.5, 0.6667, 0.5086], ["C", 0.5, 0.1667, 0.5086], ["C", 0.6667, 0.5, 0.5086], ["C", 0.8333, 0.8333, 0.5086], ["C", 0.6667, 1.0, 0.5086], ["C", 0.8333, 0.3333, 0.5086], ["C", 0.0, 0.6667, 0.5086], ["C", 0.0, 0.1667, 0.5086], ["Si", 0.1667, 0.5, 0.4689], ["Si", 0.3333, 0.8333, 0.4689], ["Si", 0.1667, 1.0, 0.4689], ["Si", 0.3333, 0.3333, 0.4689], ["Si", 0.5, 0.6667, 0.4689], ["Si", 0.5, 0.1667, 0.4689], ["Si", 0.6667, 0.5, 0.4689], ["Si", 0.8333, 0.8333, 0.4689], ["Si", 0.6667, 1.0, 0.4689], ["Si", 0.8333, 0.3333, 0.4689], ["Si", 0.0, 0.6667, 0.4689], ["Si", 0.0, 0.1667, 0.4689], ["C", 0.1667, 0.6667, 0.4557], ["C", 0.3333, 0.0, 0.4557], ["C", 0.1667, 0.1667, 0.4557], ["C", 0.3333, 0.5, 0.4557], ["C", 0.5, 0.8333, 0.4557], ["C", 0.5, 0.3333, 0.4557], ["C", 0.6667, 0.6667, 0.4557], ["C", 0.8333, 0.0, 0.4557], ["C", 0.6667, 0.1667, 0.4557], ["C", 0.8333, 0.5, 0.4557], ["C", 0.0, 0.8333, 0.4557], ["C", 0.0, 0.3333, 0.4557], ["Si", 0.1667, 0.6667, 0.4161], ["Si", 0.3333, 0.0, 0.4161], ["Si", 0.1667, 0.1667, 0.4161], ["Si", 0.3333, 0.5, 0.4161], ["Si", 0.5, 0.8333, 0.4161], ["Si", 0.5, 0.3333, 0.4161], ["Si", 0.6667, 0.6667, 0.4161], ["Si", 0.8333, 0.0, 0.4161], ["Si", 0.6667, 0.1667, 0.4161], ["Si", 0.8333, 0.5, 0.4161], ["Si", 0.0, 0.8333, 0.4161], ["Si", 0.0, 0.3333, 0.4161], ["C", 1.0, 0.5, 0.403], ["C", 0.1667, 0.8333, 0.403], ["C", 0.0, 0.0, 0.403], ["C", 0.1667, 0.3333, 0.403], ["C", 0.3333, 0.6667, 0.403], ["C", 0.3333, 0.1667, 0.403], ["C", 0.5, 0.5, 0.403], ["C", 0.6667, 0.8333, 0.403], ["C", 0.5, 1.0, 0.403], ["C", 0.6667, 0.3333, 0.403], ["C", 0.8333, 0.6667, 0.403], ["C", 0.8333, 0.1667, 0.403], ["Si", 1.0, 0.5, 0.3633], ["Si", 0.1667, 0.8333, 0.3633], ["Si", 0.0, 0.0, 0.3633], ["Si", 0.1667, 0.3333, 0.3633], ["Si", 0.3333, 0.6667, 0.3633], ["Si", 0.3333, 0.1667, 0.3633], ["Si", 0.5, 0.5, 0.3633], ["Si", 0.6667, 0.8333, 0.3633], ["Si", 0.5, 1.0, 0.3633], ["Si", 0.6667, 0.3333, 0.3633], ["Si", 0.8333, 0.6667, 0.3633], ["Si", 0.8333, 0.1667, 0.3633], ["C", 0.1667, 0.6667, 0.3501], ["C", 0.3333, 0.0, 0.3501], ["C", 0.1667, 0.1667, 0.3501], ["C", 0.3333, 0.5, 0.3501], ["C", 0.5, 0.8333, 0.3501], ["C", 0.5, 0.3333, 0.3501], ["C", 0.6667, 0.6667, 0.3501], ["C", 0.8333, 0.0, 0.3501], ["C", 0.6667, 0.1667, 0.3501], ["C", 0.8333, 0.5, 0.3501], ["C", 0.0, 0.8333, 0.3501], ["C", 0.0, 0.3333, 0.3501], ["H", 0.1667, 0.6667, 0.3277], ["H", 0.3333, 0.0, 0.3277], ["H", 0.1667, 0.1667, 0.3277], ["H", 0.3333, 0.5, 0.3277], ["H", 0.5, 0.8333, 0.3277], ["H", 0.5, 0.3333, 0.3277], ["H", 0.6667, 0.6667, 0.3277], ["H", 0.8333, 0.0, 0.3277], ["H", 0.6667, 0.1667, 0.3277], ["H", 0.8333, 0.5, 0.3277], ["H", 0.0, 0.8333, 0.3277], ["H", 0.0, 0.3333, 0.3277], ["Si", 0.9993, 0.5006, 0.9988], ["Si", 0.1678, 0.8353, 0.9985], ["Si", 0.0008, 0.0002, 0.9985], ["Si", 0.1654, 0.3306, 0.9985], ["Si", 0.3318, 0.6689, 0.9989], ["Si", 0.3356, 0.1673, 0.9992], ["Si", 0.4981, 0.4996, 0.0093], ["Si", 0.661, 0.8292, 0.9979], ["Si", 0.505, 0.0071, 0.9991], ["Si", 0.6687, 0.3449, 0.0003], ["Si", 0.836, 0.671, 0.0002], ["Si", 0.8348, 0.1678, 0.9982], ["C", 0.1661, 0.6673, 0.0128], ["C", 0.3353, 0.0016, 0.0127], ["C", 0.1674, 0.1669, 0.0126], ["C", 0.3307, 0.5004, 0.0128], ["C", 0.4993, 0.8351, 0.0124], ["C", 0.4986, 0.3332, 0.0147], ["C", 0.666, 0.6669, 0.0138], ["C", 0.8309, 0.9977, 0.0117], ["C", 0.6705, 0.1745, 0.0124], ["C", 0.8363, 0.505, 0.0136], ["C", 0.002, 0.8363, 0.013], ["C", 0.0012, 0.3338, 0.0123], ["Si", 0.1665, 0.6673, 0.0522], ["Si", 0.3332, 0.9996, 0.0522], ["Si", 0.166, 0.1659, 0.0522], ["Si", 0.3314, 0.5, 0.0534], ["Si", 0.4999, 0.8344, 0.0521], ["Si", 0.4997, 0.332, 0.054], ["Si", 0.6677, 0.668, 0.0537], ["Si", 0.8328, 0.9998, 0.0518], ["Si", 0.6679, 0.1681, 0.0521], ["Si", 0.8348, 0.5009, 0.0527], ["Si", 0.0011, 0.8341, 0.0524], ["Si", 0.9997, 0.3329, 0.052], ["C", 0.1667, 0.5, 0.0659], ["C", 0.3333, 0.8333, 0.0659], ["C", 0.1667, 1.0, 0.0659], ["C", 0.3333, 0.3333, 0.0659], ["C", 0.5, 0.6667, 0.0659], ["C", 0.5, 0.1667, 0.0659], ["C", 0.6667, 0.5, 0.0659], ["C", 0.8333, 0.8333, 0.0659], ["C", 0.6667, 1.0, 0.0659], ["C", 0.8333, 0.3333, 0.0659], ["C", 0.0, 0.6667, 0.0659], ["C", 0.0, 0.1667, 0.0659], ["Si", 0.1667, 0.5, 0.1056], ["Si", 0.3333, 0.8333, 0.1056], ["Si", 0.1667, 1.0, 0.1056], ["Si", 0.3333, 0.3333, 0.1056], ["Si", 0.5, 0.6667, 0.1056], ["Si", 0.5, 0.1667, 0.1056], ["Si", 0.6667, 0.5, 0.1056], ["Si", 0.8333, 0.8333, 0.1056], ["Si", 0.6667, 1.0, 0.1056], ["Si", 0.8333, 0.3333, 0.1056], ["Si", 0.0, 0.6667, 0.1056], ["Si", 0.0, 0.1667, 0.1056], ["C", 0.1667, 0.6667, 0.1188], ["C", 0.3333, 0.0, 0.1188], ["C", 0.1667, 0.1667, 0.1188], ["C", 0.3333, 0.5, 0.1188], ["C", 0.5, 0.8333, 0.1188], ["C", 0.5, 0.3333, 0.1188], ["C", 0.6667, 0.6667, 0.1188], ["C", 0.8333, 0.0, 0.1188], ["C", 0.6667, 0.1667, 0.1188], ["C", 0.8333, 0.5, 0.1188], ["C", 0.0, 0.8333, 0.1188], ["C", 0.0, 0.3333, 0.1188], ["Si", 0.1667, 0.6667, 0.1583], ["Si", 0.3333, 0.0, 0.1583], ["Si", 0.1667, 0.1667, 0.1583], ["Si", 0.3333, 0.5, 0.1583], ["Si", 0.5, 0.8333, 0.1583], ["Si", 0.5, 0.3333, 0.1583], ["Si", 0.6667, 0.6667, 0.1583], ["Si", 0.8333, 0.0, 0.1583], ["Si", 0.6667, 0.1667, 0.1583], ["Si", 0.8333, 0.5, 0.1583], ["Si", 0.0, 0.8333, 0.1583], ["Si", 0.0, 0.3333, 0.1583], ["C", 1.0, 0.5, 0.1714], ["C", 0.1667, 0.8333, 0.1714], ["C", 0.0, 0.0, 0.1714], ["C", 0.1667, 0.3333, 0.1714], ["C", 0.3333, 0.6667, 0.1714], ["C", 0.3333, 0.1667, 0.1714], ["C", 0.5, 0.5, 0.1714], ["C", 0.6667, 0.8333, 0.1714], ["C", 0.5, 1.0, 0.1714], ["C", 0.6667, 0.3333, 0.1714], ["C", 0.8333, 0.6667, 0.1714], ["C", 0.8333, 0.1667, 0.1714], ["Si", 1.0, 0.5, 0.2111], ["Si", 0.1667, 0.8333, 0.2111], ["Si", 0.0, 0.0, 0.2111], ["Si", 0.1667, 0.3333, 0.2111], ["Si", 0.3333, 0.6667, 0.2111], ["Si", 0.3333, 0.1667, 0.2111], ["Si", 0.5, 0.5, 0.2111], ["Si", 0.6667, 0.8333, 0.2111], ["Si", 0.5, 1.0, 0.2111], ["Si", 0.6667, 0.3333, 0.2111], ["Si", 0.8333, 0.6667, 0.2111], ["Si", 0.8333, 0.1667, 0.2111], ["C", 0.1667, 0.6667, 0.2243], ["C", 0.3333, 0.0, 0.2243], ["C", 0.1667, 0.1667, 0.2243], ["C", 0.3333, 0.5, 0.2243], ["C", 0.5, 0.8333, 0.2243], ["C", 0.5, 0.3333, 0.2243], ["C", 0.6667, 0.6667, 0.2243], ["C", 0.8333, 0.0, 0.2243], ["C", 0.6667, 0.1667, 0.2243], ["C", 0.8333, 0.5, 0.2243], ["C", 0.0, 0.8333, 0.2243], ["C", 0.0, 0.3333, 0.2243], ["H", 0.1667, 0.6667, 0.2468], ["H", 0.3333, 0.0, 0.2468], ["H", 0.1667, 0.1667, 0.2468], ["H", 0.3333, 0.5, 0.2468], ["H", 0.5, 0.8333, 0.2468], ["H", 0.5, 0.3333, 0.2468], ["H", 0.6667, 0.6667, 0.2468], ["H", 0.8333, 0.0, 0.2468], ["H", 0.6667, 0.1667, 0.2468], ["H", 0.8333, 0.5, 0.2468], ["H", 0.0, 0.8333, 0.2468], ["H", 0.0, 0.3333, 0.2468], ["O", 0.4812, 0.2487, 0.7438], ["O", 0.3474, 0.1165, 0.7993], ["Ti", 0.5849, 0.1835, 0.8648], ["O", 0.7659, 0.7756, 0.6843], ["Ca", 0.192, 0.1703, 0.9402], ["O", 0.6579, 0.372, 0.9673], ["Ca", 0.1472, 0.4063, 0.7479], ["Ca", 0.5008, 0.9972, 0.6935], ["Ti", 0.863, 0.7847, 0.7593], ["O", 0.013, 0.0209, 0.6093], ["Ti", 0.4346, 0.6323, 0.8881], ["Ca", 0.2283, 0.0244, 0.641], ["O", 0.5953, 0.71, 0.8664], ["O", 0.6937, 0.8344, 0.6084], ["O", 0.681, 0.7447, 0.7703], ["Ca", 0.9817, 0.5716, 0.7716], ["Ca", 0.9219, 0.361, 0.6951], ["O", 0.0612, 0.9705, 0.8454], ["O", 0.4349, 0.7425, 0.8061], ["Ca", 0.3841, 0.9277, 0.8068], ["O", 0.7493, 0.3062, 0.8441], ["Ca", 0.2732, 0.7796, 0.8717], ["O", 0.449, 0.4992, 0.9098], ["O", 0.4569, 0.1435, 0.6657], ["O", 0.4974, 0.507, 0.6085], ["O", 0.7508, 0.3661, 0.7786], ["Ca", 0.9287, 0.5285, 0.8731], ["O", 0.072, 0.3429, 0.6577], ["O", 0.7613, 0.4041, 0.6616], ["O", 0.5888, 0.0615, 0.7739], ["Ca", 0.2761, 0.2054, 0.8324], ["Ti", 0.9599, 0.0692, 0.8551], ["O", 0.6906, 0.0238, 0.6692], ["O", 0.6504, 0.8038, 0.9645], ["Ca", 0.5289, 0.8321, 0.7647], ["O", 0.4307, 0.4208, 0.6719], ["O", 0.3705, 0.6921, 0.6654], ["O", 0.8126, 0.646, 0.8412], ["O", 0.1649, 0.3201, 0.608], ["Ca", 0.5018, 0.6436, 0.696], ["O", 0.9983, 0.5113, 0.6103], ["O", 0.8256, 0.6783, 0.9669], ["O", 0.3533, 0.1831, 0.9659], ["O", 0.2812, 0.5695, 0.8655], ["O", 0.6963, 0.2261, 0.7178], ["Ca", 0.6222, 0.7148, 0.8191], ["Ca", 0.9507, 0.7475, 0.7002], ["O", 0.1035, 0.7171, 0.838], ["Ca", 0.2493, 0.0342, 0.7564], ["O", 0.0482, 0.0819, 0.6613], ["Ca", 0.3273, 0.4979, 0.6374], ["Ca", 0.2636, 0.5166, 0.8191], ["Ti", 0.8629, 0.5306, 0.6323], ["O", 0.7972, 0.0082, 0.8348], ["O", 0.1759, 0.8449, 0.6102], ["Ca", 0.6244, 0.5393, 0.9437], ["Ca", 0.6841, 0.2208, 0.9419], ["O", 0.1681, 0.8334, 0.9646], ["Ca", 0.5112, 0.3452, 0.6347], ["Ca", 0.6249, 0.5146, 0.8749], ["O", 0.249, 0.8183, 0.7626], ["Ca", 0.5394, 0.846, 0.6357], ["O", 0.3239, 0.6574, 0.9651], ["Ca", 0.8194, 0.9787, 0.9401], ["Ca", 0.1899, 0.6887, 0.6396], ["O", 0.8242, 0.6499, 0.6089], ["Ca", 0.871, 0.2445, 0.8111], ["Ca", 0.584, 0.3344, 0.8123], ["O", 0.0131, 0.2424, 0.7168], ["O", 0.4545, 0.8012, 0.9023], ["Ti", 0.6352, 0.223, 0.7536], ["O", 0.3644, 0.466, 0.7307], ["O", 0.645, 0.1493, 0.8973], ["O", 0.4618, 0.4582, 0.8086], ["O", 0.34, 0.1782, 0.6084], ["O", 0.9812, 0.928, 0.7361], ["O", 0.8587, 0.173, 0.6108], ["Ca", 0.8523, 0.8313, 0.6387], ["O", 0.0814, 0.2459, 0.8405], ["O", 0.5183, 0.0199, 0.9652], ["Ca", 0.6746, 0.1759, 0.6386], ["O", 0.5122, 0.0054, 0.6097], ["O", 0.8342, 0.1647, 0.964], ["O", 0.7788, 0.5329, 0.9065], ["O", 0.4355, 0.7963, 0.7223], ["Ca", 0.8613, 0.0133, 0.6971], ["Ca", 0.2071, 0.2889, 0.6917], ["O", 0.2222, 0.876, 0.7055], ["O", 0.1737, 0.3343, 0.9644], ["Ti", 0.2461, 0.7526, 0.727], ["O", 0.0654, 0.4296, 0.7901], ["O", 0.0068, 0.0065, 0.9642], ["O", 0.9934, 0.4981, 0.9647], ["O", 0.8985, 0.0476, 0.8919], ["O", 0.9798, 0.6797, 0.6556], ["O", 0.084, 0.5658, 0.7265], ["O", 0.4835, 0.2792, 0.8592], ["Ca", 0.3559, 0.8459, 0.9406], ["O", 0.1176, 0.6467, 0.9052], ["Ca", 0.1573, 0.4939, 0.937], ["Ca", 0.5224, 0.4802, 0.7608], ["Ca", 0.5636, 0.3295, 0.6955], ["O", 0.3368, 0.67, 0.6083], ["O", 0.4788, 0.9993, 0.8514], ["Ti", 0.0206, 0.195, 0.6325], ["Ti", 0.9865, 0.7856, 0.8291], ["Ca", 0.6524, 0.9509, 0.8752], ["Ca", 0.9759, 0.6657, 0.9378], ["O", 0.6939, 0.3552, 0.6083], ["O", 0.8294, 0.6251, 0.7412], ["O", 0.9737, 0.7868, 0.7902]]}, "structure_after_r2scan": {"lattice_angstrom": [[9.228, 5.328, 0.0], [-9.228, 5.328, 0.0], [0.0, 0.0, 47.706]], "sites_fractional": [["Si", 0.0007, 0.5012, 0.5744], ["Si", 0.1686, 0.8359, 0.5756], ["Si", 0.0029, 0.0027, 0.5743], ["Si", 0.1678, 0.3302, 0.573], ["Si", 0.334, 0.6662, 0.5743], ["Si", 0.3361, 0.1683, 0.5742], ["Si", 0.4997, 0.5015, 0.5751], ["Si", 0.6729, 0.8328, 0.5746], ["Si", 0.5003, 0.9981, 0.5756], ["Si", 0.6699, 0.3352, 0.5738], ["Si", 0.8307, 0.6629, 0.5737], ["Si", 0.8357, 0.1656, 0.5751], ["C", 0.167, 0.6677, 0.5619], ["C", 0.3351, 0.0002, 0.5616], ["C", 0.1688, 0.166, 0.5605], ["C", 0.3327, 0.499, 0.5612], ["C", 0.503, 0.8327, 0.5619], ["C", 0.5029, 0.3355, 0.5615], ["C", 0.6669, 0.6651, 0.561], ["C", 0.8362, 0.0018, 0.5612], ["C", 0.6687, 0.1664, 0.5624], ["C", 0.8357, 0.5001, 0.5607], ["C", 0.9994, 0.8328, 0.5623], ["C", 0.0007, 0.3338, 0.562], ["Si", 0.1665, 0.6669, 0.522], ["Si", 0.3336, 0.9998, 0.5221], ["Si", 0.167, 0.1663, 0.5214], ["Si", 0.3333, 0.4997, 0.5217], ["Si", 0.5005, 0.8332, 0.5221], ["Si", 0.5005, 0.3338, 0.5219], ["Si", 0.6664, 0.6661, 0.5216], ["Si", 0.8337, 0.0004, 0.5217], ["Si", 0.6669, 0.1662, 0.5221], ["Si", 0.8338, 0.5001, 0.5214], ["Si", 0.9998, 0.8333, 0.5221], ["Si", 0.9998, 0.3334, 0.5218], ["C", 0.1667, 0.5, 0.5086], ["C", 0.3333, 0.8333, 0.5086], ["C", 0.1667, 1.0, 0.5086], ["C", 0.3333, 0.3333, 0.5086], ["C", 0.5, 0.6667, 0.5086], ["C", 0.5, 0.1667, 0.5086], ["C", 0.6667, 0.5, 0.5086], ["C", 0.8333, 0.8333, 0.5086], ["C", 0.6667, 1.0, 0.5086], ["C", 0.8333, 0.3333, 0.5086], ["C", 0.0, 0.6667, 0.5086], ["C", 0.0, 0.1667, 0.5086], ["Si", 0.1667, 0.5, 0.4689], ["Si", 0.3333, 0.8333, 0.4689], ["Si", 0.1667, 1.0, 0.4689], ["Si", 0.3333, 0.3333, 0.4689], ["Si", 0.5, 0.6667, 0.4689], ["Si", 0.5, 0.1667, 0.4689], ["Si", 0.6667, 0.5, 0.4689], ["Si", 0.8333, 0.8333, 0.4689], ["Si", 0.6667, 1.0, 0.4689], ["Si", 0.8333, 0.3333, 0.4689], ["Si", 0.0, 0.6667, 0.4689], ["Si", 0.0, 0.1667, 0.4689], ["C", 0.1667, 0.6667, 0.4557], ["C", 0.3333, 0.0, 0.4557], ["C", 0.1667, 0.1667, 0.4557], ["C", 0.3333, 0.5, 0.4557], ["C", 0.5, 0.8333, 0.4557], ["C", 0.5, 0.3333, 0.4557], ["C", 0.6667, 0.6667, 0.4557], ["C", 0.8333, 0.0, 0.4557], ["C", 0.6667, 0.1667, 0.4557], ["C", 0.8333, 0.5, 0.4557], ["C", 0.0, 0.8333, 0.4557], ["C", 0.0, 0.3333, 0.4557], ["Si", 0.1667, 0.6667, 0.4161], ["Si", 0.3333, 0.0, 0.4161], ["Si", 0.1667, 0.1667, 0.4161], ["Si", 0.3333, 0.5, 0.4161], ["Si", 0.5, 0.8333, 0.4161], ["Si", 0.5, 0.3333, 0.4161], ["Si", 0.6667, 0.6667, 0.4161], ["Si", 0.8333, 0.0, 0.4161], ["Si", 0.6667, 0.1667, 0.4161], ["Si", 0.8333, 0.5, 0.4161], ["Si", 0.0, 0.8333, 0.4161], ["Si", 0.0, 0.3333, 0.4161], ["C", 1.0, 0.5, 0.403], ["C", 0.1667, 0.8333, 0.403], ["C", 0.0, 0.0, 0.403], ["C", 0.1667, 0.3333, 0.403], ["C", 0.3333, 0.6667, 0.403], ["C", 0.3333, 0.1667, 0.403], ["C", 0.5, 0.5, 0.403], ["C", 0.6667, 0.8333, 0.403], ["C", 0.5, 1.0, 0.403], ["C", 0.6667, 0.3333, 0.403], ["C", 0.8333, 0.6667, 0.403], ["C", 0.8333, 0.1667, 0.403], ["Si", 1.0, 0.5, 0.3633], ["Si", 0.1667, 0.8333, 0.3633], ["Si", 0.0, 0.0, 0.3633], ["Si", 0.1667, 0.3333, 0.3633], ["Si", 0.3333, 0.6667, 0.3633], ["Si", 0.3333, 0.1667, 0.3633], ["Si", 0.5, 0.5, 0.3633], ["Si", 0.6667, 0.8333, 0.3633], ["Si", 0.5, 1.0, 0.3633], ["Si", 0.6667, 0.3333, 0.3633], ["Si", 0.8333, 0.6667, 0.3633], ["Si", 0.8333, 0.1667, 0.3633], ["C", 0.1667, 0.6667, 0.3501], ["C", 0.3333, 0.0, 0.3501], ["C", 0.1667, 0.1667, 0.3501], ["C", 0.3333, 0.5, 0.3501], ["C", 0.5, 0.8333, 0.3501], ["C", 0.5, 0.3333, 0.3501], ["C", 0.6667, 0.6667, 0.3501], ["C", 0.8333, 0.0, 0.3501], ["C", 0.6667, 0.1667, 0.3501], ["C", 0.8333, 0.5, 0.3501], ["C", 0.0, 0.8333, 0.3501], ["C", 0.0, 0.3333, 0.3501], ["H", 0.1667, 0.6667, 0.3277], ["H", 0.3333, 0.0, 0.3277], ["H", 0.1667, 0.1667, 0.3277], ["H", 0.3333, 0.5, 0.3277], ["H", 0.5, 0.8333, 0.3277], ["H", 0.5, 0.3333, 0.3277], ["H", 0.6667, 0.6667, 0.3277], ["H", 0.8333, 0.0, 0.3277], ["H", 0.6667, 0.1667, 0.3277], ["H", 0.8333, 0.5, 0.3277], ["H", 0.0, 0.8333, 0.3277], ["H", 0.0, 0.3333, 0.3277], ["Si", 0.9985, 0.5018, 1.0], ["Si", 0.1689, 0.8345, 0.9976], ["Si", 0.0025, 0.0004, 0.9978], ["Si", 0.1644, 0.3314, 0.9991], ["Si", 0.3317, 0.6687, 0.9997], ["Si", 0.3387, 0.173, 0.999], ["Si", 0.4983, 0.5015, 0.0096], ["Si", 0.6594, 0.8317, 0.9983], ["Si", 0.5041, 0.0071, 0.9997], ["Si", 0.6712, 0.3383, 0.0016], ["Si", 0.8274, 0.6651, 0.9993], ["Si", 0.8342, 0.1679, 0.9979], ["C", 0.1663, 0.6684, 0.013], ["C", 0.334, 0.0034, 0.012], ["C", 0.168, 0.1673, 0.0122], ["C", 0.3301, 0.5, 0.0132], ["C", 0.4981, 0.8356, 0.0128], ["C", 0.5018, 0.3357, 0.0146], ["C", 0.665, 0.6696, 0.0139], ["C", 0.8328, 0.999, 0.0112], ["C", 0.6704, 0.1704, 0.0133], ["C", 0.8347, 0.5043, 0.014], ["C", 0.9994, 0.8327, 0.0113], ["C", 0.9998, 0.3339, 0.0124], ["Si", 0.1666, 0.6678, 0.0523], ["Si", 0.3325, 0.9999, 0.0519], ["Si", 0.166, 0.1658, 0.052], ["Si", 0.3316, 0.4998, 0.0536], ["Si", 0.4996, 0.8344, 0.0523], ["Si", 0.5001, 0.3327, 0.0541], ["Si", 0.6675, 0.6681, 0.0538], ["Si", 0.8331, 0.0001, 0.0515], ["Si", 0.6682, 0.1672, 0.0526], ["Si", 0.8346, 0.5011, 0.0529], ["Si", 0.0004, 0.833, 0.0516], ["Si", 0.9993, 0.3325, 0.0521], ["C", 0.1667, 0.5, 0.0659], ["C", 0.3333, 0.8333, 0.0659], ["C", 0.1667, 1.0, 0.0659], ["C", 0.3333, 0.3333, 0.0659], ["C", 0.5, 0.6667, 0.0659], ["C", 0.5, 0.1667, 0.0659], ["C", 0.6667, 0.5, 0.0659], ["C", 0.8333, 0.8333, 0.0659], ["C", 0.6667, 1.0, 0.0659], ["C", 0.8333, 0.3333, 0.0659], ["C", 0.0, 0.6667, 0.0659], ["C", 0.0, 0.1667, 0.0659], ["Si", 0.1667, 0.5, 0.1056], ["Si", 0.3333, 0.8333, 0.1056], ["Si", 0.1667, 1.0, 0.1056], ["Si", 0.3333, 0.3333, 0.1056], ["Si", 0.5, 0.6667, 0.1056], ["Si", 0.5, 0.1667, 0.1056], ["Si", 0.6667, 0.5, 0.1056], ["Si", 0.8333, 0.8333, 0.1056], ["Si", 0.6667, 1.0, 0.1056], ["Si", 0.8333, 0.3333, 0.1056], ["Si", 0.0, 0.6667, 0.1056], ["Si", 0.0, 0.1667, 0.1056], ["C", 0.1667, 0.6667, 0.1188], ["C", 0.3333, 0.0, 0.1188], ["C", 0.1667, 0.1667, 0.1188], ["C", 0.3333, 0.5, 0.1188], ["C", 0.5, 0.8333, 0.1188], ["C", 0.5, 0.3333, 0.1188], ["C", 0.6667, 0.6667, 0.1188], ["C", 0.8333, 0.0, 0.1188], ["C", 0.6667, 0.1667, 0.1188], ["C", 0.8333, 0.5, 0.1188], ["C", 0.0, 0.8333, 0.1188], ["C", 0.0, 0.3333, 0.1188], ["Si", 0.1667, 0.6667, 0.1583], ["Si", 0.3333, 0.0, 0.1583], ["Si", 0.1667, 0.1667, 0.1583], ["Si", 0.3333, 0.5, 0.1583], ["Si", 0.5, 0.8333, 0.1583], ["Si", 0.5, 0.3333, 0.1583], ["Si", 0.6667, 0.6667, 0.1583], ["Si", 0.8333, 0.0, 0.1583], ["Si", 0.6667, 0.1667, 0.1583], ["Si", 0.8333, 0.5, 0.1583], ["Si", 0.0, 0.8333, 0.1583], ["Si", 0.0, 0.3333, 0.1583], ["C", 1.0, 0.5, 0.1714], ["C", 0.1667, 0.8333, 0.1714], ["C", 0.0, 0.0, 0.1714], ["C", 0.1667, 0.3333, 0.1714], ["C", 0.3333, 0.6667, 0.1714], ["C", 0.3333, 0.1667, 0.1714], ["C", 0.5, 0.5, 0.1714], ["C", 0.6667, 0.8333, 0.1714], ["C", 0.5, 1.0, 0.1714], ["C", 0.6667, 0.3333, 0.1714], ["C", 0.8333, 0.6667, 0.1714], ["C", 0.8333, 0.1667, 0.1714], ["Si", 1.0, 0.5, 0.2111], ["Si", 0.1667, 0.8333, 0.2111], ["Si", 0.0, 0.0, 0.2111], ["Si", 0.1667, 0.3333, 0.2111], ["Si", 0.3333, 0.6667, 0.2111], ["Si", 0.3333, 0.1667, 0.2111], ["Si", 0.5, 0.5, 0.2111], ["Si", 0.6667, 0.8333, 0.2111], ["Si", 0.5, 1.0, 0.2111], ["Si", 0.6667, 0.3333, 0.2111], ["Si", 0.8333, 0.6667, 0.2111], ["Si", 0.8333, 0.1667, 0.2111], ["C", 0.1667, 0.6667, 0.2243], ["C", 0.3333, 0.0, 0.2243], ["C", 0.1667, 0.1667, 0.2243], ["C", 0.3333, 0.5, 0.2243], ["C", 0.5, 0.8333, 0.2243], ["C", 0.5, 0.3333, 0.2243], ["C", 0.6667, 0.6667, 0.2243], ["C", 0.8333, 0.0, 0.2243], ["C", 0.6667, 0.1667, 0.2243], ["C", 0.8333, 0.5, 0.2243], ["C", 0.0, 0.8333, 0.2243], ["C", 0.0, 0.3333, 0.2243], ["H", 0.1667, 0.6667, 0.2468], ["H", 0.3333, 0.0, 0.2468], ["H", 0.1667, 0.1667, 0.2468], ["H", 0.3333, 0.5, 0.2468], ["H", 0.5, 0.8333, 0.2468], ["H", 0.5, 0.3333, 0.2468], ["H", 0.6667, 0.6667, 0.2468], ["H", 0.8333, 0.0, 0.2468], ["H", 0.6667, 0.1667, 0.2468], ["H", 0.8333, 0.5, 0.2468], ["H", 0.0, 0.8333, 0.2468], ["H", 0.0, 0.3333, 0.2468], ["O", 0.4299, 0.1635, 0.7384], ["O", 0.2911, 0.0469, 0.7995], ["Ti", 0.5117, 0.0902, 0.8673], ["O", 0.7406, 0.757, 0.6829], ["Ca", 0.2033, 0.1865, 0.9393], ["O", 0.6667, 0.3498, 0.9682], ["Ca", 0.1055, 0.3528, 0.7488], ["Ca", 0.4384, 0.9321, 0.6893], ["Ti", 0.8097, 0.7267, 0.7606], ["O", 0.0099, 0.0172, 0.6089], ["Ti", 0.3623, 0.5348, 0.8878], ["Ca", 0.212, 0.0193, 0.6387], ["O", 0.5261, 0.6164, 0.867], ["O", 0.6935, 0.833, 0.6082], ["O", 0.6273, 0.6888, 0.7715], ["Ca", 0.9017, 0.49, 0.7676], ["Ca", 0.9091, 0.3436, 0.694], ["O", 0.9932, 0.8838, 0.8448], ["O", 0.3699, 0.6741, 0.8058], ["Ca", 0.2852, 0.834, 0.8105], ["O", 0.6723, 0.2032, 0.8453], ["Ca", 0.2102, 0.6971, 0.8732], ["O", 0.3758, 0.4015, 0.9097], ["O", 0.4315, 0.1185, 0.6656], ["O", 0.4915, 0.5036, 0.609], ["O", 0.6539, 0.3402, 0.7775], ["Ca", 0.8624, 0.4414, 0.877], ["O", 0.0651, 0.332, 0.6577], ["O", 0.7441, 0.3898, 0.6616], ["O", 0.6079, 0.0478, 0.7754], ["Ca", 0.2099, 0.1369, 0.8314], ["Ti", 0.8866, 0.9775, 0.8535], ["O", 0.6617, 0.0109, 0.6709], ["O", 0.6449, 0.8141, 0.9647], ["Ca", 0.4952, 0.8032, 0.7681], ["O", 0.4127, 0.4071, 0.6719], ["O", 0.3609, 0.6974, 0.6664], ["O", 0.7707, 0.5558, 0.847], ["O", 0.158, 0.3146, 0.6079], ["Ca", 0.4797, 0.6184, 0.6972], ["O", 0.9907, 0.5044, 0.6101], ["O", 0.7965, 0.6528, 0.9657], ["O", 0.367, 0.2076, 0.9656], ["O", 0.2084, 0.48, 0.8652], ["O", 0.7155, 0.262, 0.7239], ["Ca", 0.5495, 0.6401, 0.8195], ["Ca", 0.9146, 0.7171, 0.7001], ["O", 0.071, 0.6591, 0.8347], ["Ca", 0.204, 0.9792, 0.754], ["O", 0.0242, 0.0629, 0.6609], ["Ca", 0.3144, 0.489, 0.6374], ["Ca", 0.1882, 0.4494, 0.8182], ["Ti", 0.8496, 0.5168, 0.6316], ["O", 0.7188, 0.903, 0.8345], ["O", 0.1685, 0.8401, 0.6098], ["Ca", 0.5859, 0.4663, 0.9455], ["Ca", 0.6751, 0.2067, 0.939], ["O", 0.1746, 0.8295, 0.9631], ["Ca", 0.5034, 0.3407, 0.635], ["Ca", 0.5591, 0.4217, 0.8761], ["O", 0.2133, 0.7731, 0.7647], ["Ca", 0.5318, 0.8333, 0.6343], ["O", 0.3246, 0.6574, 0.9659], ["Ca", 0.8196, 0.9729, 0.941], ["Ca", 0.1767, 0.6816, 0.638], ["O", 0.8193, 0.6429, 0.6086], ["Ca", 0.801, 0.1517, 0.8103], ["Ca", 0.5099, 0.2426, 0.8141], ["O", 0.9868, 0.2087, 0.7151], ["O", 0.3775, 0.6967, 0.904], ["Ti", 0.5993, 0.1876, 0.7534], ["O", 0.3264, 0.4138, 0.7314], ["O", 0.5601, 0.0483, 0.901], ["O", 0.3906, 0.3799, 0.8101], ["O", 0.3383, 0.1761, 0.608], ["O", 0.9431, 0.8814, 0.7414], ["O", 0.8502, 0.1675, 0.6108], ["Ca", 0.8477, 0.8224, 0.638], ["O", 0.9999, 0.1528, 0.8372], ["O", 0.5178, 0.0217, 0.9659], ["Ca", 0.6568, 0.1626, 0.639], ["O", 0.5058, 0.9962, 0.6096], ["O", 0.8322, 0.1646, 0.9633], ["O", 0.7014, 0.4206, 0.9082], ["O", 0.404, 0.7605, 0.725], ["Ca", 0.8304, 0.9915, 0.6958], ["Ca", 0.1874, 0.2623, 0.6914], ["O", 0.183, 0.8343, 0.7095], ["O", 0.1712, 0.3362, 0.9649], ["Ti", 0.2117, 0.709, 0.7298], ["O", 0.9873, 0.3537, 0.7891], ["O", 0.0137, 0.0075, 0.9632], ["O", 0.9926, 0.5037, 0.966], ["O", 0.8298, 0.9689, 0.8897], ["O", 0.9655, 0.6652, 0.6558], ["O", 0.0539, 0.5217, 0.728], ["O", 0.4087, 0.1853, 0.861], ["Ca", 0.3769, 0.8476, 0.9406], ["O", 0.0458, 0.5847, 0.9041], ["Ca", 0.1512, 0.4965, 0.9394], ["Ca", 0.481, 0.4231, 0.7626], ["Ca", 0.5432, 0.2989, 0.6959], ["O", 0.33, 0.6634, 0.6085], ["O", 0.4099, 0.908, 0.8533], ["Ti", 0.0103, 0.1853, 0.6315], ["Ti", 0.9272, 0.6976, 0.8301], ["Ca", 0.5854, 0.8582, 0.8776], ["Ca", 0.9698, 0.6629, 0.9404], ["O", 0.686, 0.3484, 0.6084], ["O", 0.7753, 0.5812, 0.7378], ["O", 0.8951, 0.6888, 0.7917]]}, "definitions": "The barrier for holes is the channel's valence edge less the insulator's, and that for electrons is the insulator's conduction edge less the channel's. By our own rule, the glass's valence edge passes over one filled level for every 20 anions, which in oxides usually puts it 0.2 to 0.7 eV under the highest, and with nitrogen can put it further. Its conduction edge passes over up to as many empty levels that are spread over fewer than ten atoms.", "run_times": ["r²SCAN and HSE06 on the channel's crystal (8 atoms): 8 s on 16 vCPUs (Intel Xeon).", "melt, quench and vibrations of the glass with PET-MAD, 6 runs (110 atoms): 1,774 to 5,575 s each on 4 vCPUs (AMD EPYC).", "r²SCAN relaxation of the glass in the DFT code, 6 runs (110 atoms): 183 to 879 s each on 16 vCPUs (Intel Xeon).", "levels of the glass in the DFT code, once with HSE06 and twice with dielectric-dependent PBE0, 6 runs (110 atoms): 366 to 695 s each on 16 vCPUs (AMD EPYC, Intel Xeon).", "melt and quench of the insulator on the channel with PET-MAD, 10 runs (279 atoms): 782 to 3,190 s each on 16 vCPUs (AMD EPYC, Intel Xeon).", "r²SCAN relaxation of the stack in the DFT code, 10 runs (375 atoms): 190 to 573 s each on 16 vCPUs (AMD EPYC, Intel Xeon)."]}